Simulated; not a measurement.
{"formula": "BiHfSe", "space_group": "P3m1", "property": "orbital make-up of the electronic states", "method": {"name": "r²SCAN+rVV10, with Löwdin's projections of the states", "program": "our DFT code", "known_error": "In our tests on 61 crystals, our DFT code and VASP agreed within 0.05 eV on a centre and 1 point on a share nine times in ten, but another choice of orbitals often changes a share by 10 to 60% of itself, and typically moves a centre by 0.1 eV, or by 0.3 for an early metal's d and 0.7 for a metal's p."}, "notes": ["Our DFT code projects the states on free atoms' orbitals, made orthogonal by Löwdin's method, and our own script averages over energy, so counts and shares are approximate.", "A shell's centre is the mean energy of the middle 80% of its filled states, over all its element's atoms, and its marks are the means around their 10% and 90% points. Its count includes its share of the bonds, so a formally empty shell has one too.", "Energies are from the Fermi level, and states are counted down to −17 eV. A shell may have gaps between its marks, so its centre is a mean and needn't be a level. Weight in a distant band can pull a mark far out, and the centre too.", "Densities of states are of both spins, and are converged to about 5%, except beside narrow peaks and in dips. Those at the Fermi level are averaged over about 0.1 eV, so beside a steep edge they take in its tail.", "The rest of the states lies in shells that aren't named, such as most elements' outer s, or in no orbital, as between the atoms. Most metals' empty p shells aren't projected on, so their neighbours' counts and shares take in part of that weight.", "These states are calculated without spin–orbit coupling, which would split Bi 6p, Hf 5d and Se 4p."], "values": {"filled_shells": {"Bi 6s": {"electrons_per_atom": 1.9, "centre_eV": -10.61, "lower_mark_eV": -11.8, "upper_mark_eV": -6.0}, "Bi 6p": {"electrons_per_atom": 3.2, "centre_eV": -2.34, "lower_mark_eV": -5.2, "upper_mark_eV": -0.9}, "Hf 5d": {"electrons_per_atom": 2.9, "centre_eV": null, "lower_mark_eV": null, "upper_mark_eV": -0.4}, "Se 4p": {"electrons_per_atom": 4.4, "centre_eV": -3.7, "lower_mark_eV": -5.2, "upper_mark_eV": -2.0}}, "states_at_the_fermi_level_per_eV_per_atom": 0.43, "mean_states_per_eV_per_atom_in_ranges_from_the_fermi_level": {"−1.5 to 0 eV": 0.46, "−0.3 to 0 eV": 0.43, "0 to 0.3 eV": 0.35, "0 to 1.5 eV": 0.6}, "shares_at_the_fermi_level_percent": {"Hf 5d": 65, "Bi 6p": 20, "Se 4p": 9, "Bi 6s": 1, "the rest": 5}, "states_at_the_fermi_level_per_eV_per_atom_of_its_element": {"Bi 6s": 0.018, "Bi 6p": 0.25, "Hf 5d": 0.84, "Se 4p": 0.12}}, "structure": {"cell": {"a": 3.615, "c": 7.127}, "sites": [["Bi", "1a", 0, 0, 0], ["Hf", "1b", "1/3", "2/3", 0.3225], ["Se", "1c", "2/3", "1/3", 0.5423]], "relaxed_in": "r²SCAN+rVV10", "starting_structure": "a calculated one from the Alexandria database"}, "ground_state": {"method": "r²SCAN+rVV10", "program": "our DFT code", "energy_above_hull_meV_per_atom": 97, "magnetic_order": "none"}, "notes_on_the_results": {"notes": ["Part of Hf 5d lies far down, among the s bands, which pull its lower mark down to −9.0 eV, and can pull its centre too, which comes out at −2.93 eV, so neither is given as a value.", "Within 1.5 eV of the Fermi level the density of states, per eV and atom and averaged over about 0.1 eV, is highest (1.48) at +1.10 eV. It stays above half of that from +0.93 to +1.38 eV. Within 1.5 eV of the Fermi level it is lowest (0.22) at +0.65 eV."]}, "run_times": {"this_property": ["Our DFT code, r²SCAN+rVV10 single point with density of states (3 atoms, 605 k-points, 3,969-point k-mesh for the density of states): 56 s on 4 vCPUs (Intel Xeon)."]}}